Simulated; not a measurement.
{"formula": "BAs", "space_group": "F-43m", "property": "an insulator's optical gap, which is its quasiparticle gap less the exciton's binding", "method": {"name": "G₀W₀ with the Wannier–Mott model, starting from the crystal as relaxed in r²SCAN", "program": "dft", "as_run": ["Optical gap by G₀W₀, with the Wannier–Mott model in place of the Bethe–Salpeter equation, in the DFT code, from r²SCAN's states on its structure from r²SCAN. Spin–orbit coupling, phonons and the ions' screening are left out."], "by_quantity": ["optical gap: G₀W₀ and the Wannier–Mott model, for the lowest exciton, which may be dark or indirect; estimated for the indirect exciton, with the direct one at 4.27 eV, and with the binding by the Wannier–Mott model"], "in_general": "The lowest singlet exciton's binding energy is taken off G₀W₀'s gap from r²SCAN, which copper can make 1 eV too low. Spin–orbit coupling, phonons and the ions' screening are left out. The result missed 45 measured optical gaps above 3 eV by 0.4 eV on average, against HSE06's 0.8. It was 0.3 eV too high in d⁰ and f⁰ oxides under 5 eV, probably partly because our basis is incomplete, and averaged 0.3 too low above 5 eV. The DFT code calculates the quasiparticle levels and solves the equation. Our own scripts extrapolate both in k-points and basis, subtract the binding from the gap, and use the Wannier–Mott formula for an exciton that is too wide.", "caveats": ["No parameter was fitted to measurement, but r²SCAN is G₀W₀'s usual start here because it came nearest to measured gaps in tests, which may have included this crystal."]}, "notes": ["Optical gap by G₀W₀, with the Wannier–Mott model in place of the Bethe–Salpeter equation, in the DFT code, from r²SCAN's states on its structure from r²SCAN. Spin–orbit coupling, phonons and the ions' screening are left out."], "structure": {"cell": {"a": 4.784}, "sites": [["B", "4a", 0, 0, 0], ["As", "4c", 0.25, 0.25, 0.25]], "relaxed_in": "r²SCAN", "starting_structure": "a measured one from the Crystallography Open Database"}, "values": {"optical_gap_by_G₀W₀_and_the_Wannier–Mott_model_in_eV": "2.05 (estimated for the indirect exciton, with the direct one at 4.27 eV, and with the binding by the Wannier–Mott model)", "energy_of_the_lowest_direct_exciton_by_G₀W₀_and_the_Wannier–Mott_model_in_eV": 4.27, "excess_of_the_least_direct_gap_over_the_band_gap_by_G₀W₀_before_the_exciton_in_eV": 2.22, "binding_energy_of_the_exciton_that_the_optical_gap_counts_in_eV": "0.02 (by the Wannier–Mott model)", "band_gap_by_G₀W₀_before_the_exciton_in_eV": 2.07, "is_found_to_have_a_dark_or_weak_lowest_exciton_with_no_bright_line_within_0.4_eV_(counted_as_no_if_its_brightness_isn't_calculated)": false}, "notes_on_the_results": {"notes": ["Band gap by G₀W₀: 2.07 eV, indirect, from Γ to a point near k = (0.82, 0, 0). The least direct gap is 4.29 eV, at Γ. Here k is in the reciprocal axes of the conventional cell.", "The bands' curvature at r²SCAN's least direct gap suggests an exciton with a radius of 37 Å, too wide for the equation's k-meshes, so the equation wasn't tried. The Wannier–Mott model stands in, with r²SCAN's masses and an electronic permittivity of 9.32 by perturbation theory. It gives a binding energy of 0.02 eV. The exciton's brightness isn't calculated.", "Optical gap: 2.05 eV, with a numerical error of about 0.06 eV. That is an estimate of the indirect exciton's energy. Only the direct exciton is calculated, which lies at 4.27 eV, and the indirect one is taken to be bound as strongly. Light makes an indirect exciton only with a phonon, so absorption begins weakly."], "on_the_method": {"caveats": ["The bands' curvature at r²SCAN's least direct gap suggests an exciton with a radius of 37 Å, too wide for the equation's k-meshes, so the equation wasn't tried. The Wannier–Mott model stands in, with r²SCAN's masses and an electronic permittivity of 9.32 by perturbation theory. It gives a binding energy of 0.02 eV.", "Optical gap: 2.05 eV, with a numerical error of about 0.06 eV. That is an estimate of the indirect exciton's energy."], "uncertainty_of_the_calculation": {"optical gap": "0.06 eV"}}}, "run_times": {"this_calculation": ["G₀W₀@r²SCAN quasiparticle energies with their ground state, 6 runs (2 atoms): from 2 s (16 k-points, 71 bands, 100 eV screening cutoff) to 47 s (16 k-points, 923 bands, 600 eV screening cutoff) on 4 vCPUs (Intel Xeon), summing to 2.2 min.", "r²SCAN single point with band energies, 2 runs (2 atoms): 1 s (7×7×7 k-mesh, bands at 34 k-points) and 2 s (11×11×11 k-mesh, bands at 53 k-points) on 4 vCPUs (Intel Xeon).", "r²SCAN DFPT permittivity and Born charges with their ground state (2 atoms, 432 k-points, 864-point k-mesh for the field's response in a reduced basis, 8,064-point k-mesh for the sum of the electric susceptibility): 30 s on 4 vCPUs (Intel Xeon).", "Together these used 11 vCPU-minutes."]}}